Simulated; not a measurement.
{"formula": "SrCa2Zn", "space_group": "Cmcm", "property": "orbital make-up of the electronic states", "method": {"name": "r²SCAN, with Löwdin's projections of the states", "program": "our DFT code", "known_error": "In our tests on 61 crystals, our DFT code and VASP agreed within 0.05 eV on a centre and 1 point on a share nine times in ten, but another choice of orbitals often changes a share by 10 to 60% of itself, and typically moves a centre by 0.1 eV, or by 0.3 for an early metal's d and 0.7 for a metal's p."}, "notes": ["Our DFT code projects the states on free atoms' orbitals, made orthogonal by Löwdin's method, and our own script averages over energy, so counts and shares are approximate.", "The remaining notes are on the crystal's structure and ground state.", "r²SCAN can give a metal moments that are too large, or that the real one lacks, and can choose the wrong order."], "caution": "Some of these results are doubtful; see the notes after them.", "structure": {"cell": {"a": 4.294, "b": 13.421, "c": 10.381}, "sites": [["Sr", "4c", 0, 0.0687, 0.25], ["Ca", "8f", 0, 0.3511, 0.064], ["Zn", "4c", 0, 0.7559, 0.25]], "relaxed_in": "r²SCAN", "starting_structure": "a calculated one from the Alexandria database"}, "values": {"filled_shells": null, "shares_at_the_fermi_level_percent": null}, "ground_state": {"method": "r²SCAN", "program": "our DFT code", "energy_above_hull_meV_per_atom": 23, "magnetic_order": "ferromagnetic"}, "notes_on_the_results": {"notes": ["A run for this analysis departs from the ground state's: a moment differs by 0.31 μB. So one of the two isn't converged, or they are in different states. For that reason its figures, which follow, don't count as the crystal's values. Filled states per atom, of the shells that this analysis covers, with their centre, and in brackets their mean energies around the 10% and the 90% mark: Zn 3d, 10.0 electrons at −7.18 eV (−7.22 to −7.14). Energies are from the Fermi level, and states are counted down to −17 eV. A shell may have gaps between its marks, and a little weight in a distant band can pull either one far out.", "A run for this analysis departs from the ground state's: a moment differs by 0.31 μB. So one of the two isn't converged, or they are in different states. For that reason its figures, which follow, don't count as the crystal's values. States at the Fermi level, per eV and per atom of each element: Sr 4d 1.041, Ca 3d 0.687 and Zn 3d 0.003. So the states there are 27% Sr 4d, 35% Ca 3d and 38% in other orbitals. The d shells of Sr and Ca are wide enough to take in part of their neighbours' states, so their shares can be too high. All the states, of both spins, per eV and atom: 0.979 at the Fermi level. Below it they average 1.015 over 0.3 eV and 0.628 over 1.5 eV, and above it 1.102 and 1.177. Within 1.5 eV of the Fermi level, and averaged over about 0.1 eV, that density is highest (1.38) at +0.55 eV. It is lowest (0.25) at −1.45 eV.", "The remaining notes are on the crystal's structure and ground state.", "The crystal's relaxation moved far from the starting structure."]}, "run_times": {"this_property": ["Our DFT code, r²SCAN single point with density of states, 8 runs (8 atoms, 1,792-point k-mesh for the density of states, spin-polarised): from 2.3 min to 7.2 min (both of those: 324 k-points) on 16 vCPUs, summing to 34 min.", "Of these, the runs added for the analysis of the shells (methods run: r²SCAN) used 5.4 vCPU-hours.", "Of these, the runs added for the analysis of the Fermi level (methods run: r²SCAN) used 3.6 vCPU-hours.", "A calculation may also rest on runs that weren't added for it."]}}